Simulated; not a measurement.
{"material": "SrHfO₃/Ba₀.₅Sr₀.₅Zr₀.₇₅Ti₀.₂₅O₃ on Ba₀.₅Sr₀.₅Zr₀.₇₅Ti₀.₂₅O₃(001)", "family": "junctions of perovskite oxides", "design": {"substrate": "Ba0.5Sr0.5Zr0.75Ti0.25O3", "face": "001", "first": "SrHfO3", "second": "Ba0.5Sr0.5Zr0.75Ti0.25O3"}, "junction": "SrHfO₃/Ba₀.₅Sr₀.₅Zr₀.₇₅Ti₀.₂₅O₃ on Ba₀.₅Sr₀.₅Zr₀.₇₅Ti₀.₂₅O₃(001)", "structure": "perovskite", "substrate": "Ba₀.₅Sr₀.₅Zr₀.₇₅Ti₀.₂₅O₃", "face": "(001)", "method": {"program": "dft", "version": "0.2.0 for most permittivities and relaxations of superlattices", "settings": "PAW at 520 eV. Each layer is relaxed in r²SCAN as a strained bulk crystal. Its band edges are those of a dielectric-dependent hybrid, which is PBE0 with its share of exact exchange set once to the inverse of the layer's electronic permittivity in r²SCAN. r²SCAN adds the shifts from a finer k-mesh and from spin–orbit coupling. The potentials at the atoms of an r²SCAN superlattice line up the two layers, whose middles are held while the interfaces relax, and the barriers are the mean of its two interfaces'."}, "check_against_measurements": {"summary": "The barrier for holes was compared with five measured junctions (Schafranek et al., 2011; Treske et al., 2015; Baniecki et al., 2017; Kim et al., 2019; Hoffmann et al., 2026), which are too few for a verdict. Two of the five are photoemission values that their authors think 0.3 and 0.4 eV too small, and two more junctions were left out since laboratories disagree. Its mean error was 0.58 eV in a value, more than the measured values' mean size of 0.34 eV, and 0.43 eV in a change between two junctions, which beats predicting no change (0.73 eV) only through one of the five. Two barriers calculated as 1.1 eV were measured as 0.16 and 0.30 eV, and one calculated as −0.54 eV as 0.15 eV. HSE06, which hadn't been chosen beforehand, did better on the same five, with 0.37 eV in a value and 0.16 eV in a change. The barrier for electrons did worse than predicting no change, with a mean error of 1.2 eV on six junctions, whose values were derived from valence offsets and gaps, or from tunnelling fits that their authors call underestimates (Kim et al., 2017 and 2019; Cho et al., 2021). Alloys and the gaps are unchecked.", "properties": {"barrier for holes": {"bar": "missed, with too few cases, an error in a change of 0.43 eV, against a bar of 0.35 and 0.73 for predicting no change, and an error in a value of 0.58 eV, against a bar of 0.17", "least_change_taken_as_resolved": "0.75 eV"}}, "failed": {"barrier for electrons": "an error in a change of 0.83 eV, against a bar of 0.13 and 0.27 for predicting no change"}}, "warnings": "An alloy is one small ordered cell, the interfaces are undoped, and the atoms don't vibrate. Whether a layer could be grown, or would relax its strain, separate or take another structure, is untested. Each bulk layer keeps a centre of inversion, so a ferroelectric is calculated unpolarised. The superlattice's free planes can polarise. In five junctions with a titanate, barring their moves in the plane changed the r²SCAN line-up by up to 0.05 eV. Relaxed in the DFT code's r²SCAN, eleven alloys' lattice constants lay from 0.1% below to 0.8% above the interpolated ones, so an alloy's strains can be out by that much. Two B cations in equal amounts are in rock-salt order, whose gap may be far from a random alloy's. The layers share an AO plane at one interface and a BO₂ plane at the other, and the barriers are the mean of the two. Those planes leave no charge even where the cations' valences differ, so any electron gas is left out.", "definitions": "The barrier for electrons is the second layer's conduction edge less the first's, and that for holes is the first's valence edge less the second's. Of the four methods, the last is the result, and the only one that the check against measurements speaks of. The substrate only sets the lattice in the plane. Strain is positive under tension, against a lattice that in an alloy is interpolated linearly between calculated ones.", "barriers_from_the_first_layer_into_the_second_eV": {"r²SCAN": {"electrons": -1.701, "holes": -0.127}, "HSE06": {"electrons": -1.659, "holes": -0.153}, "dielectric-dependent hybrid": {"electrons": -1.773, "holes": -0.331}, "that hybrid with spin–orbit coupling": {"electrons": -1.706, "holes": -0.281}}, "calculated_alignment": "straddling (type I)", "layers": [{"material": "SrHfO₃", "is_an_ordered_model_of_an_alloy": false, "strains_along_the_cell_vectors_in_the_plane_percent": [0.45, 0.45], "principal_strains_in_the_plane_percent": [0.45, 0.45], "strain_along_the_growth_percent": -0.36, "mean_bonds_A": {"Hf–O": 2.086}, "mean_B_O_B_angles_degrees": {"in the plane": 158.5, "across the plane": 156.8}, "electronic_permittivity_r2scan": 4.08, "share_of_exact_exchange": 0.245, "orbitals_of_the_edges_r2scan": {"valence": {"O 2p": 0.98, "Hf 5p": 0.008, "Hf 4f": 0.009}, "conduction": {"O 2p": 0.022, "Hf 5d": 0.978}}, "gap_eV": {"r²SCAN": 4.773, "HSE06": 5.842, "dielectric-dependent hybrid": 6.55, "that hybrid with spin–orbit coupling": 6.431}, "structure_before_relaxing_A": {"symbols": ["O", "O", "O", "O", "O", "O", "O", "O", "O", "O", "O", "O", "Hf", "Hf", "Hf", "Hf", "Sr", "Sr", "Sr", "Sr"], "cell": [[5.806, 0.0, 0.0], [0.0, 5.806, 0.0], [0.0, 0.0, 8.152018]], "positions": [[1.30635, 1.59665, -0.203804], [4.20935, 1.30635, 0.203804], [1.59665, 4.49965, -0.203804], [4.49965, 4.20935, 0.203804], [0.290295, 0.0, 2.038004], [2.612705, 2.903, 2.038004], [1.30635, 1.59665, 4.279813], [4.20935, 1.30635, 3.872205], [1.59665, 4.49965, 4.279813], [4.49965, 4.20935, 3.872205], [-0.290295, 0.0, 6.114013], [3.193295, 2.903, 6.114013], [0.0, 0.0, 0.0], [2.903, 2.903, 0.0], [0.0, 0.0, 4.076009], [2.903, 2.903, 4.076009], [2.903, 0.0, 2.038004], [0.0, 2.903, 2.038004], [2.903, 0.0, 6.114013], [0.0, 2.903, 6.114013]]}, "structure_after_relaxing_A": {"symbols": ["O", "O", "O", "O", "O", "O", "O", "O", "O", "O", "O", "O", "Hf", "Hf", "Hf", "Hf", "Sr", "Sr", "Sr", "Sr"], "cell": [[5.806, 0.0, 0.0], [0.0, 5.806, 0.0], [0.0, 0.0, 8.144543]], "positions": [[1.276286, 1.627699, 7.844239], [4.179286, 1.275301, 0.300304], [1.626714, 4.530699, 7.844239], [4.529714, 4.178301, 0.300304], [0.408915, 0.085926, 2.036136], [2.494085, 2.988926, 2.036136], [1.276286, 1.627699, 4.372575], [4.179286, 1.275301, 3.771967], [1.626714, 4.530699, 4.372575], [4.529714, 4.178301, 3.771967], [5.397085, -0.085926, 6.108407], [3.311915, 2.817074, 6.108407], [0.0, -0.0, -0.0], [2.903, 2.903, -0.0], [0.0, 0.0, 4.072271], [2.903, 2.903, 4.072271], [2.934563, -0.145293, 2.036136], [-0.031563, 2.757707, 2.036136], [2.871437, 0.145293, 6.108407], [0.031563, 3.048293, 6.108407]]}}, {"material": "Ba₀.₅Sr₀.₅Zr₀.₇₅Ti₀.₂₅O₃", "is_an_ordered_model_of_an_alloy": true, "strains_along_the_cell_vectors_in_the_plane_percent": [0.0, 0.0], "principal_strains_in_the_plane_percent": [0.0, 0.0], "strain_along_the_growth_percent": 0.4, "mean_bonds_A": {"Zr–O": 2.096, "Ti–O": 1.995}, "mean_B_O_B_angles_degrees": {"in the plane": 166.8, "across the plane": 168.9}, "electronic_permittivity_r2scan": 4.67, "share_of_exact_exchange": 0.214, "orbitals_of_the_edges_r2scan": {"valence": {"O 2p": 0.997}, "conduction": {"O 2p": 0.015, "Zr 4d": 0.278, "Ti 3d": 0.703}}, "gap_eV": {"r²SCAN": 2.944, "HSE06": 4.031, "dielectric-dependent hybrid": 4.446, "that hybrid with spin–orbit coupling": 4.444}, "structure_before_relaxing_A": {"symbols": ["O", "O", "O", "O", "O", "O", "O", "O", "O", "O", "O", "O", "Zr", "Zr", "Zr", "Ti", "Ba", "Sr", "Ba", "Sr"], "cell": [[5.806, 0.0, 0.0], [0.0, 5.806, 0.0], [0.0, 0.0, 8.211]], "positions": [[1.30635, 1.59665, -0.205273], [4.20935, 1.30635, 0.205273], [1.59665, 4.49965, -0.205273], [4.49965, 4.20935, 0.205273], [0.290303, 0.0, 2.05275], [2.612697, 2.903, 2.05275], [1.30635, 1.59665, 4.310773], [4.20935, 1.30635, 3.900227], [1.59665, 4.49965, 4.310773], [4.49965, 4.20935, 3.900227], [-0.290303, 0.0, 6.15825], [3.193303, 2.903, 6.15825], [0.0, 0.0, 0.0], [2.903, 2.903, 0.0], [0.0, 0.0, 4.1055], [2.903, 2.903, 4.1055], [2.903, 0.0, 2.05275], [0.0, 2.903, 2.05275], [2.903, 0.0, 6.15825], [0.0, 2.903, 6.15825]]}, "structure_after_relaxing_A": {"symbols": ["O", "O", "O", "O", "O", "O", "O", "O", "O", "O", "O", "O", "Zr", "Zr", "Zr", "Ti", "Ba", "Sr", "Ba", "Sr"], "cell": [[5.806, 0.0, 0.0], [0.0, 5.806, 0.0], [0.00878, -0.00999, 8.244215]], "positions": [[1.210872, 1.695105, 8.041531], [4.128143, 1.229461, -0.026988], [1.686637, 4.566548, 8.271203], [4.603908, 4.100904, 0.202684], [0.09817, 0.197223, 2.071925], [2.769904, 2.783359, 2.138167], [1.493068, 1.494663, 4.288597], [4.356858, 1.530222, 4.145703], [1.457922, 4.265788, 4.098511], [4.321712, 4.301346, 3.955618], [5.716609, -0.207214, 6.17229], [3.044876, 3.01265, 6.106048], [-0.0, -0.0, -0.0], [2.903, 2.903, -0.0], [0.00439, -0.004995, 4.122107], [2.90739, 2.898005, 4.122107], [2.923892, -0.017256, 2.118897], [0.039646, 2.865342, 2.142896], [2.890888, 0.007265, 6.125318], [-0.030867, 2.930667, 6.101319]]}}], "superlattice": {"thicknesses_A": {"Ba₀.₅Sr₀.₅Zr₀.₇₅Ti₀.₂₅O₃": 22.7, "SrHfO₃": 26.5}, "atoms_held": [1, 3, 6, 8, 11, 14, 17, 20, 23, 26, 29, 31, 34, 36, 39, 42, 45, 48, 51, 53, 56, 59, 63, 66, 70, 73, 76, 79, 82, 85, 89, 92, 95, 98, 102, 105, 108, 111, 115, 118], "structure_before_relaxing_A": {"symbols": ["O", "O", "O", "O", "O", "O", "O", "O", "O", "O", "O", "O", "O", "O", "O", "O", "O", "O", "O", "O", "O", "O", "O", "O", "O", "O", "O", "O", "O", "O", "O", "O", "O", "Zr", "Zr", "Zr", "Zr", "Zr", "Zr", "Zr", "Zr", "Ti", "Ti", "Ti", "Ba", "Ba", "Ba", "Sr", "Sr", "Sr", "Ba", "Ba", "Sr", "Sr", "Sr", "O", "O", "O", "O", "O", "O", "O", "O", "O", "O", "O", "O", "O", "O", "O", "O", "O", "O", "O", "O", "O", "O", "O", "O", "O", "O", "O", "O", "O", "O", "O", "O", "O", "O", "O", "O", "O", "O", "O", "Hf", "Hf", "Hf", "Hf", "Hf", "Hf", "Hf", "Hf", "Hf", "Hf", "Hf", "Hf", "Hf", "Sr", "Sr", "Sr", "Sr", "Sr", "Sr", "Sr", "Sr", "Sr", "Sr", "Sr", "Sr", "Sr"], "cell": [[5.806, 0.0, 0.0], [0.0, 5.806, 0.0], [0.024145, -0.027472, 49.141356]], "positions": [[1.226237, 1.677623, 48.938672], [1.210872, 1.695105, 8.041531], [1.219652, 1.685115, 16.285746], [4.136923, 1.219471, 8.217227], [4.145703, 1.209481, 16.461442], [1.677857, 4.576538, 0.026988], [1.686637, 4.566548, 8.271203], [1.695417, 4.556558, 16.515418], [4.612688, 4.090914, 8.446899], [4.621468, 4.080924, 16.691114], [0.09817, 0.197223, 2.071925], [0.10695, 0.187233, 10.31614], [0.11573, 0.177243, 18.560355], [2.769904, 2.783359, 2.138167], [2.778684, 2.773369, 10.382382], [2.787464, 2.763379, 18.626597], [1.493068, 1.494663, 4.288597], [1.501848, 1.484673, 12.532812], [1.510628, 1.474683, 20.777027], [4.356858, 1.530222, 4.145703], [4.365638, 1.520232, 12.389918], [4.374418, 1.510242, 20.634133], [1.457922, 4.265788, 4.098511], [1.466702, 4.255798, 12.342726], [1.475482, 4.245808, 20.586941], [4.321712, 4.301346, 3.955618], [4.330492, 4.291356, 12.199833], [4.339272, 4.281366, 20.444048], [5.716609, 5.598786, 6.17229], [5.725389, 5.588796, 14.416505], [3.044876, 3.01265, 6.106048], [3.053656, 3.00266, 14.350263], [3.062436, 2.99267, 22.594478], [0.0, 0.0, 0.0], [0.00878, 5.79601, 8.244215], [0.01756, 5.78602, 16.48843], [2.91178, 2.89301, 8.244215], [2.92056, 2.88302, 16.48843], [0.00439, 5.801005, 4.122107], [0.01317, 5.791015, 12.366322], [0.02195, 5.781025, 20.610537], [2.90739, 2.898005, 4.122107], [2.91617, 2.888015, 12.366322], [2.92495, 2.878025, 20.610537], [2.923892, 5.788744, 2.118897], [2.932672, 5.778754, 10.363112], [2.941452, 5.768764, 18.607327], [0.039646, 2.865342, 2.142896], [0.048426, 2.855352, 10.387111], [0.057206, 2.845362, 18.631326], [2.890888, 0.007265, 6.125318], [2.899668, -0.002725, 14.369533], [5.775133, 2.930667, 6.101319], [5.783913, 2.920677, 14.345534], [5.792693, 2.910687, 22.589749], [1.300431, 1.600226, 24.407423], [1.300431, 1.600226, 32.551966], [1.300431, 1.600226, 40.696509], [4.203431, 1.247828, 25.008031], [4.203431, 1.247828, 33.152574], [4.203431, 1.247828, 41.297117], [4.179286, 1.275301, 0.300304], [1.650859, 4.503226, 24.407423], [1.650859, 4.503226, 32.551966], [1.650859, 4.503226, 40.696509], [4.553859, 4.150829, 25.008031], [4.553859, 4.150829, 33.152574], [4.553859, 4.150829, 41.297117], [4.529714, 4.178301, 0.300304], [0.43306, 0.058453, 26.743863], [0.43306, 0.058453, 34.888406], [0.43306, 0.058453, 43.032949], [2.51823, 2.961453, 26.743863], [2.51823, 2.961453, 34.888406], [2.51823, 2.961453, 43.032949], [1.300431, 1.600226, 29.080302], [1.300431, 1.600226, 37.224845], [1.300431, 1.600226, 45.369388], [4.203431, 1.247828, 28.479694], [4.203431, 1.247828, 36.624237], [4.203431, 1.247828, 44.76878], [1.650859, 4.503226, 29.080302], [1.650859, 4.503226, 37.224845], [1.650859, 4.503226, 45.369388], [4.553859, 4.150829, 28.479694], [4.553859, 4.150829, 36.624237], [4.553859, 4.150829, 44.76878], [5.42123, 5.692602, 22.671591], [5.42123, 5.692602, 30.816134], [5.42123, 5.692602, 38.960677], [5.42123, 5.692602, 47.10522], [3.33606, 2.789602, 30.816134], [3.33606, 2.789601, 38.960677], [3.33606, 2.789602, 47.10522], [0.024145, 5.778528, 24.707727], [0.024145, 5.778528, 32.85227], [0.024145, 5.778528, 40.996813], [2.927145, 2.875528, 24.707727], [2.927145, 2.875527, 32.85227], [2.927145, 2.875528, 40.996813], [2.903, 2.903, 0.0], [0.024145, 5.778528, 28.779998], [0.024145, 5.778528, 36.924541], [0.024145, 5.778528, 45.069084], [2.927145, 2.875528, 28.779998], [2.927145, 2.875528, 36.924541], [2.927145, 2.875528, 45.069084], [2.958708, 5.633234, 26.743863], [2.958708, 5.633234, 34.888406], [2.958708, 5.633234, 43.032949], [5.798582, 2.730234, 26.743863], [5.798582, 2.730234, 34.888406], [5.798582, 2.730234, 43.032949], [2.895582, 0.11782, 22.671591], [2.895582, 0.11782, 30.816134], [2.895582, 0.11782, 38.960677], [2.895582, 0.11782, 47.10522], [0.055708, 3.02082, 30.816134], [0.055708, 3.02082, 38.960677], [0.055708, 3.02082, 47.10522]]}, "structure_after_relaxing_A": {"symbols": ["O", "O", "O", "O", "O", "O", "O", "O", "O", "O", "O", "O", "O", "O", "O", "O", "O", "O", "O", "O", "O", "O", "O", "O", "O", "O", "O", "O", "O", "O", "O", "O", "O", "Zr", "Zr", "Zr", "Zr", "Zr", "Zr", "Zr", "Zr", "Ti", "Ti", "Ti", "Ba", "Ba", "Ba", "Sr", "Sr", "Sr", "Ba", "Ba", "Sr", "Sr", "Sr", "O", "O", "O", "O", "O", "O", "O", "O", "O", "O", "O", "O", "O", "O", "O", "O", "O", "O", "O", "O", "O", "O", "O", "O", "O", "O", "O", "O", "O", "O", "O", "O", "O", "O", "O", "O", "O", "O", "O", "Hf", "Hf", "Hf", "Hf", "Hf", "Hf", "Hf", "Hf", "Hf", "Hf", "Hf", "Hf", "Hf", "Sr", "Sr", "Sr", "Sr", "Sr", "Sr", "Sr", "Sr", "Sr", "Sr", "Sr", "Sr", "Sr"], "cell": [[5.806, 0.0, 0.0], [0.0, 5.806, 0.0], [0.024145, -0.027472, 49.141356]], "positions": [[1.30727, 1.626241, 48.91082], [1.210872, 1.695105, 8.041531], [1.216651, 1.68689, 16.282286], [4.136923, 1.219471, 8.217227], [4.155641, 1.220597, 16.505027], [1.678345, 4.554437, -0.198836], [1.686637, 4.566548, 8.271203], [1.701232, 4.563168, 16.491059], [4.612688, 4.090914, 8.446899], [4.615884, 4.085272, 16.708133], [0.182429, 0.144712, 2.072195], [0.10695, 0.187233, 10.31614], [0.175319, 0.139633, 18.578693], [2.685006, 2.839635, 2.139246], [2.778684, 2.773369, 10.382382], [2.711294, 2.798036, 18.642798], [1.479705, 1.499671, 4.301531], [1.501848, 1.484673, 12.532812], [1.531512, 1.462592, 20.870462], [4.341198, 1.517862, 4.08711], [4.365638, 1.520232, 12.389918], [4.370946, 1.490347, 20.54228], [1.451243, 4.261385, 4.156785], [1.466702, 4.255798, 12.342726], [1.54279, 4.298573, 20.76433], [4.317415, 4.294153, 3.95195], [4.330492, 4.291356, 12.199833], [4.389298, 4.242578, 20.409571], [5.697812, 5.614471, 6.172551], [5.725389, 5.588796, 14.416505], [3.06417, 2.996337, 6.10544], [3.053656, 3.00266, 14.350263], [3.230952, 2.919946, 22.583607], [-0.003921, 0.013267, -0.014097], [0.00878, 5.79601, 8.244215], [0.022485, 5.78043, 16.499792], [2.91178, 2.89301, 8.244215], [2.91025, 2.883742, 16.499502], [-0.007983, 5.792655, 4.117485], [0.01317, 5.791015, 12.366322], [0.058884, 5.793155, 20.6456], [2.878724, 2.900716, 4.126939], [2.91617, 2.888015, 12.366322], [2.99258, 2.882304, 20.633633], [2.914735, 5.780062, 2.110986], [2.932672, 5.778754, 10.363112], [2.954585, 5.757401, 18.628324], [0.02255, 2.845974, 2.185494], [0.048426, 2.855352, 10.387111], [0.0556, 2.832779, 18.621086], [2.887277, 0.010364, 6.125678], [2.899668, -0.002725, 14.369533], [5.765128, 2.929103, 6.109006], [5.783913, 2.920677, 14.345534], [5.842713, 2.944456, 22.559622], [1.273275, 1.624678, 24.374517], [1.300431, 1.600226, 32.551966], [1.304042, 1.59932, 40.688359], [4.181642, 1.228503, 24.895853], [4.203431, 1.247828, 33.152574], [4.206871, 1.251114, 41.295155], [4.148738, 1.24432, 0.114845], [1.691008, 4.542784, 24.436556], [1.650859, 4.503226, 32.551966], [1.649059, 4.501558, 40.701336], [4.570431, 4.130291, 24.96626], [4.553859, 4.150829, 33.152574], [4.552777, 4.155645, 41.299338], [4.611674, 4.106414, 0.308793], [0.412979, 0.078842, 26.726347], [0.43306, 0.058453, 34.888406], [0.435839, 0.07824, 43.028328], [2.536941, 2.935839, 26.70852], [2.51823, 2.961453, 34.888406], [2.521676, 2.946906, 43.034625], [1.295001, 1.601414, 29.065655], [1.300431, 1.600226, 37.224845], [1.302499, 1.60708, 45.387466], [4.194756, 1.238676, 28.470209], [4.203431, 1.247828, 36.624237], [4.206278, 1.251469, 44.806569], [1.65073, 4.502664, 29.045619], [1.650859, 4.503226, 37.224845], [1.666854, 4.520569, 45.336426], [4.555696, 4.145347, 28.460524], [4.553859, 4.150829, 36.624237], [4.559151, 4.155232, 44.751828], [5.486282, 5.6545, 22.659807], [5.42501, 5.689796, 30.808179], [5.42123, 5.692602, 38.960677], [5.457897, 5.638176, 47.091582], [3.328788, 2.793051, 30.804425], [3.33606, 2.789601, 38.960677], [3.301934, 2.866764, 47.118338], [0.038697, 5.761513, 24.694129], [0.024145, 5.778528, 32.85227], [0.025359, 5.781862, 40.993928], [2.915575, 2.867657, 24.656285], [2.927145, 2.875527, 32.85227], [2.928166, 2.876217, 40.998983], [2.93979, 2.918523, 0.030301], [0.019437, 5.778458, 28.769344], [0.024145, 5.778528, 36.924541], [0.035872, 5.776262, 45.058187], [2.927258, 2.871655, 28.75828], [2.927145, 2.875528, 36.924541], [2.927865, 2.884366, 45.075876], [2.95805, 5.627554, 26.703463], [2.958708, 5.633234, 34.888406], [2.964327, 5.637805, 43.039996], [5.801534, 2.7275, 26.712432], [5.798582, 2.730234, 34.888406], [5.801505, 2.73382, 43.033192], [2.938471, 0.030144, 22.608943], [2.892227, 0.115436, 30.802066], [2.895582, 0.11782, 38.960677], [2.913702, 0.121174, 47.107721], [0.055353, 3.018376, 30.806879], [0.055708, 3.02082, 38.960677], [0.052157, 3.012443, 47.139122]]}}, "run_times": ["r²SCAN relaxation of a strained layer in the DFT code, 4 runs (20 atoms): 33 to 82 s each on 16 vCPUs (AMD EPYC, Intel Xeon).", "r²SCAN bands and permittivity of a strained layer in the DFT code, 2 runs (20 atoms): 146 to 166 s each on 16 vCPUs (AMD EPYC, Intel Xeon).", "r²SCAN, HSE06, dielectric-dependent hybrid and spin–orbit levels of a strained layer in the DFT code, 2 runs (20 atoms): 130 to 162 s each on 16 vCPUs (AMD EPYC).", "r²SCAN relaxation of the superlattice (120 atoms): 382 s on 16 vCPUs (Intel Xeon)."]}